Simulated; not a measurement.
{"formula": "HfZr3Se6", "space_group": "C2/m", "property": "electric field gradients and quadrupole couplings", "method": {"name": "r²SCAN", "program": "our DFT code", "known_error": "In our tests on 74 crystals, 83 quadrupole couplings of various elements lay typically 10% from the measured ones, and within 25% four times in five, though small ones can be far off."}, "notes": ["The gradients are for atoms at rest. Vzz is the tensor's principal value of largest size. A coupling is the size of eQVzz/h, for the isotope's tabulated quadrupole moment Q (Stone, IAEA, INDC(NDS)-0833, 2021). A site's number counts its element's sites in the structure's order.", "Spin–orbit coupling is left out, which can move the gradients at and beside Hf. In our tests it moved some heavy elements' by next to nothing, and Bi's in Bi₂Se₃ by over half."], "caution": "Some of these results are doubtful; see the notes after them.", "structure": {"cell": {"a": 6.523, "b": 11.308, "c": 6.618, "beta": 108.9}, "sites": [["Hf", "2a", 0, 0, 0], ["Zr", "2d", 0, 0.5, 0.5], ["Zr", "4g", 0, 0.328, 0], ["Se", "4i", 0.242, 0, 0.7487], ["Se", "8j", 0.246, 0.1681, 0.2625]], "relaxed_in": "r²SCAN", "starting_structure": "a calculated one, made by putting other elements into a structure from the Materials Project or the Crystallography Open Database and relaxing it with the learned potential PET-OMat"}, "values": {"sites": {"Hf": {"Vzz_1e21_V_per_m2": 8.5, "asymmetry": 0.24, "Vzz_axis": "at 30° to its shortest bond (to Se)", "isotope": "177Hf", "quadrupole_coupling_size_MHz": 693, "highest_NQR_line_MHz": 148}, "Zr1": {"Vzz_1e21_V_per_m2": 3.13, "asymmetry": 0.6, "isotope": "91Zr", "quadrupole_coupling_size_MHz": 13.3, "highest_NQR_line_MHz": 3.77}, "Zr2": {"Vzz_1e21_V_per_m2": -1.88, "asymmetry": 1.0, "isotope": "91Zr", "quadrupole_coupling_size_MHz": 8.01, "highest_NQR_line_MHz": 2.12}, "Se1": {"Vzz_1e21_V_per_m2": 1.95, "asymmetry": 0.31}, "Se2": {"Vzz_1e21_V_per_m2": -1.52, "asymmetry": 0.87}}}, "ground_state": {"method": "r²SCAN", "program": "our DFT code", "energy_above_hull_meV_per_atom": 27, "magnetic_order": "none"}, "repeats": [{"of": "a calculation of field gradients", "report": ["Electric field gradients at Hf, by VASP in r²SCAN, for the crystal at rest. Vzz is the tensor's principal value of largest size, in 10²¹ V/m², and η its asymmetry. C_Q is the size of eQVzz/h, for ¹⁷⁷Hf, which has spin 7/2 and Q = +3370 mb. Every atom is held where it was in our DFT code's calculation of the field gradients.", "Hf: Vzz = +6.67 at 32° to its shortest bond (to Se) and η = 0.37, so ¹⁷⁷Hf has C_Q = 543 MHz and its highest NQR line at 115 MHz.", "Vzz at other sites: Zr1 +3.07, Zr2 −1.83 (with η = 0.92, so of unsure sign), Se1 +1.91, Se2 −1.53 (with η = 0.83, so of unsure sign).", "Spin–orbit coupling is left out, which can move the gradients at and beside Hf.", "In our tests in r²SCAN, gradients of over 10²¹ V/m² differed between the two codes by 2.5% in the median, and by 14% or more at one site in ten.", "The number of sites follows from the structure, which the repeat holds, so it isn't checked."]}], "notes_on_the_results": {"notes": ["At Zr1, Zr2, Se1 and Se2, a coarser mesh of k-points may change the gradient by up to a quarter, or by 0.04 × 10²¹ V/m² where it is small.", "Where the asymmetry is near 1, Vzz's sign and axis say little."]}, "run_times": {"this_property": ["Our DFT code, r²SCAN single point with electric field gradients, 2 runs (10 atoms): 27 s (840 k-points) and 49 s (2,028 k-points) on 16 vCPUs (AMD EPYC)."]}}